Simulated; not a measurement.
{"formula": "ZnNiCr4O8", "space_group": "Cm", "property": "band gap and magnetic moments under pressure", "method": {"name": "r²SCAN+U (U = 2.4 eV on Ni and 1 eV on Cr), from cells of slightly less and more volume with the shape and atoms relaxed, at 0 K", "program": "dft", "known_error": "In our tests of r²SCAN on nine mostly stiff crystals without moments, the gap's dE/d ln V was on average 1.0 eV from the measured one and its dE/dP 7 meV per GPa, though a soft crystal's error per GPa can be many times that, and those tests say nothing of a magnet's slopes."}, "notes": ["The remaining notes are on the crystal's structure and ground state.", "In our tests on oxides, the gap in r²SCAN with a U missed measured ones by 0.5 eV on average, and was about as often too wide as too narrow.", "r²SCAN+U can choose the wrong magnetic order, or give one to a crystal that really has none.", "With a U, an order of the d orbitals can distort a crystal far more than it really does."], "caution": "Some of these results are doubtful; see the notes after them.", "structure": {"cell": {"a": 10.109, "b": 5.887, "c": 5.904, "beta": 124.57}, "sites": [["Zn", "2a", 0, 0, 0], ["Ni", "2a", 0.2515, 0, 0.7594], ["Cr", "2a", 0.6249, 0, 0.3791], ["Cr", "2a", 0.6251, 0, 0.8763], ["Cr", "4b", 0.3739, 0.2506, 0.3767], ["O", "2a", 0.3844, 0, 0.6124], ["O", "2a", 0.3877, 0, 0.1665], ["O", "2a", 0.8634, 0, 0.1376], ["O", "2a", 0.8638, 0, 0.5939], ["O", "4b", 0.1123, 0.2701, 0.6133], ["O", "4b", 0.1343, 0.274, 0.1357]], "relaxed_in": "r²SCAN+U (U = 2.4 eV on Ni and 1 eV on Cr)", "starting_structure": "a calculated one from the Materials Project"}, "values": {"gap_slope_with_pressure_meV_per_GPa": -0.4, "gap_slope_with_log_volume_eV": 0.07, "least_direct_gap_slope_with_log_volume_eV": 0.05, "log_moment_slope_with_log_volume": 0.22, "hydrostatic_bulk_modulus_GPa": 198}, "ground_state": {"method": "r²SCAN+U", "program": "dft", "energy_above_hull_meV_per_atom": 12, "band_gap_eV": 2.47, "magnetic_order": "antiferromagnetic", "kind_of_order_is_decided_in_this_method": false}, "notes_on_the_results": {"notes": ["With 2% less and more volume (steps of 0.02 in ln V), and the shape and atoms relaxed, in the same magnetic order, the pressure changes by +4.12 and −3.78 GPa, which is a bulk modulus of 198 GPa. Each 1% of volume changes a by 0.37%, b by 0.33% and c by 0.34%, and the angles too.", "The r²SCAN+U gap changes by −3 meV when squeezed and by 0 meV when stretched, so dE/d ln V is 0.07 eV and dE/dP is −0.4 meV per GPa. The two sides differ, so that slope is rough.", "The least direct gap changes by −3 meV when squeezed and by −1 meV when stretched, so its dE/d ln V is 0.05 eV and its dE/dP is −0.3 meV per GPa. The two sides differ, so that slope is rough.", "The integral of the spin density's size, which is 1.00 μB per atom, changes by −0.44% when squeezed and by +0.44% when stretched, so d ln m/d ln V is 0.22.", "A slope of under 1 eV in the volume is within the method's error, so even its sign is unsure.", "The remaining notes are on the crystal's structure and ground state.", "The crystal's relaxation began in space group F-43m with 14 atoms in the primitive cell, and didn't keep that symmetry.", "The magnetic order is undecided, since the lowest states are too close to rank with confidence.", "The magnetic order is in doubt, since the runs that ranked the orders may have filled the orbitals differently."]}, "run_times": {"this_property": ["r²SCAN+U relaxation in a fixed cell, 9 runs (28 atoms, 147 k-points, spin-polarised): from 59 s (1 step) to 6.6 min (5 steps) on 16 vCPUs, summing to 35 min.", "r²SCAN+U single point with band energies, 3 runs (28 atoms, 147 k-points, bands at 42 k-points, spin-polarised): 39 to 52 s each on 16 vCPUs, summing to 2.2 min.", "Together these used 9.9 vCPU-hours."]}}